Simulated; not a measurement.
{"material": "amorphous SiO₂/largely crystalline HfO₂ with an oxide layer of 50% Ho and 50% Lu", "family": "dipole layers between amorphous silica and largely crystalline hafnia", "design": {"dopant": "Lu", "codopant": "Ho", "share": 50}, "added_cations_1e14_per_cm2": {"Ho": 3.63, "Lu": 3.63}, "method": "Learned potentials made this structure. NEP89 quenched the two films, and PET-MAD relaxed them, and then, with every mass set to 25 u, melted the middle of the stack at 5000 K, held it at 3200 K for 4.5 ps, cooled it to 1400 K in 9 ps and then to 100 K, and relaxed it. r²SCAN in our DFT code at 500 eV (PAW, Γ point, dipole correction) then relaxed it for up to 12 steps, towards 0.12 eV/Å. Atoms tagged 0 stayed where the potentials put them, and those tagged 2 moved as one body. The undoped stacks' and crystalline oxides' values were calculated beforehand in our DFT code, with the same PAW files. A threshold shift is the vacuum step of a blank, which is the same stack with a layer of HfO₂, less this stack's. The learned potential is poor for open 4f shells, so it melted Y in place of Ho, and only the DFT relaxation tells the two apart. There Ho is trivalent, with its 4f electrons held in the core, so their levels are left out of the gap.", "check_against_measurements": "This method missed its check: for six elements, differences between mean shifts were 0.32 V off, where 0.25 was allowed and predicting no change gives 0.44. That supports a large change's direction, and not its size. The other quantities are unchecked. No measured shift was compared for Ho. No measured shift was compared for Lu.", "limits": "There is no silicon channel, gate metal or fixed charge, and the layer was put at the interface by hand. The potentials have no explicit long-range electrostatics. PET-MAD's energies favour large dipoles more than r²SCAN's do, so it probably exaggerates differences between layers. The slab's free faces can set its gap. The melt's height is fixed by an assumed volume for each oxide, which the added thickness mostly repeats.", "note": "This is one small glass. Its step scatters from glass to glass by 0.6 to 1.2 V, depending on the layer, so only the mean of many is a prediction. A state's shares are as our DFT code divides it among the atoms, and another division would give other shares.", "caution": "Some of these results are doubtful; see the notes after them.", "zero_of_the_shifts": "The blank only adds HfO₂ to HfO₂, which should shift nothing, yet its vacuum step lies 0.26 ± 0.05 V from that of the stack with no layer, for an unknown cause. So the zero of these shifts is unsure by about that much, and those from the blank were mostly more negative than the measured ones. This layer's mean shift is negative from the blank and positive from the stack with no layer, so the calculation doesn't show which way it moves a threshold.", "threshold_shift_of_all_cells_V": {"mean": -0.219, "standard_error": 0.072, "cells": 128, "mean_from_the_stack_with_no_layer": 0.046}, "r2SCAN": {"vacuum_step_hafnia_less_silica_eV": -2.246, "slab_gap_eV": 3.816, "highest_filled_state_shares": {"O": 0.95, "Si": 0.04, "Hf": 0.0, "Ho": 0.01, "Lu": 0.0}, "lowest_empty_state_shares": {"O": 0.42, "Si": 0.0, "Hf": 0.57, "Ho": 0.0, "Lu": 0.0}, "threshold_shift_V": 1.017, "largest_force_left_eV_per_angstrom": 0.326, "dopants": {"Ho": {"effective_coordination_number": 4.89, "oxygen_bond_angstrom": 2.225, "share_of_its_oxygens_on_Si": 0.42, "share_of_its_oxygens_on_Hf": 0.53}, "Lu": {"effective_coordination_number": 5.01, "oxygen_bond_angstrom": 2.197, "share_of_its_oxygens_on_Si": 0.33, "share_of_its_oxygens_on_Hf": 0.71}}, "Si_O_Si_bridges": 42, "oxygens_on_one_Si": 12, "O_O_bonds": 0}, "structure_from_the_learned_potentials": {"cell_angstrom": [10.5, 10.5, 29.0], "elements": "O Si O O Si Si O O O O O Si O Si O Si O O Si O O O O Si Si O Si O Si O Si O O O Si Si O O Si O O O Si O Si O Si Si Si O O O Si Si O O O Si O O O O O O O Si O O O O O O O O O Hf Hf O O O O O O O O Hf O O O O O O O Hf O O O O O O Hf Hf O O O O Hf O Hf Hf O O O Hf Hf O O O O Hf O O O Hf O Hf O O O Hf Hf Hf O Hf O Hf O Hf Hf Hf Hf O O Hf O O O O O Ho O Ho O Lu O Ho Lu O Lu O O Lu O Ho", "tags": "10000011001001100010110110111100101010111001000100110000111000100000101021221112222212211222121221111221111112211112122111212222222222111122111111111111111111111111", "positions_angstrom": [[8.419, 9.437, 9.552], [5.124, 1.172, 6.137], [5.323, 3.706, 8.475], [8.865, 1.651, 5.84], [7.66, 2.62, 6.359], [10.136, 1.412, 6.81], [7.455, 1.121, 12.485], [0.44, 5.114, 15.728], [8.237, 4.099, 6.107], [4.528, 6.225, 8.481], [0.143, 8.065, 12.536], [8.641, 9.618, 7.967], [7.549, 8.554, 5.116], [4.502, 5.6, 15.23], [5.624, 6.632, 14.811], [0.167, 6.698, 8.501], [8.772, 8.165, 7.265], [3.753, 8.69, 8.942], [2.748, 9.927, 9.342], [9.89, 0.076, 7.689], [9.696, 3.904, 10.245], [4.836, 0.94, 12.487], [0.75, 8.021, 7.705], [9.688, 7.211, 11.532], [3.304, 1.063, 11.917], [2.434, 0.303, 8.001], [7.269, 8.684, 10.438], [8.195, 7.877, 11.498], [2.329, 3.652, 10.778], [3.388, 4.481, 9.925], [5.025, 7.752, 8.526], [9.002, 6.321, 5.297], [6.152, 1.765, 10.22], [10.246, 2.674, 7.839], [8.198, 0.848, 13.891], [6.013, 2.256, 8.672], [3.044, 2.665, 11.834], [3.163, 4.462, 7.078], [10.375, 2.601, 9.487], [1.336, 4.658, 11.596], [6.322, 9.76, 11.145], [3.552, 1.296, 5.757], [1.809, 5.321, 6.776], [1.439, 9.42, 10.081], [9.44, 5.14, 6.325], [1.423, 5.681, 8.329], [2.34, 0.419, 6.391], [10.222, 4.339, 11.725], [8.935, 7.883, 5.657], [7.305, 10.165, 7.243], [3.465, 0.438, 10.418], [9.952, 3.317, 12.899], [4.047, 4.688, 8.47], [1.264, 8.144, 6.156], [5.156, 1.198, 7.775], [0.493, 4.634, 6.055], [6.289, 7.777, 9.553], [6.165, 0.816, 11.552], [9.898, 1.286, 10.237], [9.471, 5.82, 7.803], [0.996, 1.225, 5.985], [10.416, 8.448, 5.252], [9.564, 5.752, 12.227], [2.024, 6.709, 5.909], [6.22, 2.295, 5.647], [6.49, 9.203, 6.194], [7.465, 2.416, 7.963], [5.609, 8.139, 7.05], [10.244, 7.056, 10.014], [2.268, 9.375, 5.869], [1.483, 2.756, 9.743], [5.518, 10.246, 5.46], [4.411, 5.083, 23.834], [6.363, 6.72, 18.296], [6.895, 10.332, 22.067], [8.37, 3.333, 23.454], [7.607, 6.722, 19.973], [1.262, 8.6, 20.154], [0.895, 6.589, 18.17], [1.645, 3.329, 22.068], [4.413, 8.581, 23.831], [6.892, 3.334, 22.071], [9.618, 3.341, 21.866], [4.413, 1.582, 23.832], [9.124, 7.163, 16.927], [5.78, 5.083, 22.361], [4.37, 10.334, 21.874], [5.851, 1.458, 16.597], [9.796, 0.616, 13.601], [1.645, 6.829, 22.07], [1.971, 1.577, 23.882], [9.665, 1.584, 23.82], [6.378, 10.428, 18.7], [0.532, 5.08, 22.353], [8.251, 2.66, 17.748], [7.225, 8.584, 23.882], [1.97, 5.077, 23.883], [8.601, 1.519, 19.911], [6.18, 8.829, 16.756], [3.749, 10.052, 18.666], [10.004, 1.586, 18.23], [0.535, 8.578, 22.351], [4.367, 6.835, 21.876], [0.789, 5.054, 20.302], [3.34, 3.415, 18.079], [7.671, 10.112, 14.8], [6.746, 3.273, 16.199], [6.196, 5.08, 20.279], [5.188, 8.65, 18.557], [0.535, 1.579, 22.35], [7.226, 1.582, 23.881], [0.703, 1.649, 20.155], [1.634, 2.442, 15.159], [7.919, 10.12, 19.962], [1.961, 3.376, 19.698], [1.971, 8.58, 23.882], [3.159, 1.735, 20.028], [6.894, 6.832, 22.072], [1.648, 10.33, 22.065], [9.831, 5.356, 17.522], [3.228, 5.002, 20.031], [5.994, 3.683, 18.139], [9.664, 5.085, 23.827], [7.437, 3.242, 19.645], [9.665, 8.581, 23.822], [8.371, 6.831, 23.455], [4.365, 3.338, 21.876], [9.618, 6.833, 21.866], [7.223, 5.082, 23.884], [3.116, 3.328, 23.46], [8.371, 10.331, 23.452], [5.782, 1.582, 22.36], [9.621, 10.333, 21.866], [3.118, 10.328, 23.458], [8.804, 8.314, 19.66], [4.696, 5.227, 18.703], [3.787, 7.241, 19.002], [1.998, 6.676, 19.868], [3.117, 6.828, 23.46], [5.783, 8.583, 22.36], [2.132, 0.025, 19.826], [5.143, 4.069, 15.249], [6.014, 1.946, 20.234], [7.222, 0.034, 16.701], [8.143, 4.82, 16.186], [6.273, 8.483, 20.279], [7.887, 2.195, 14.833], [8.827, 10.248, 18.0], [0.576, 3.471, 18.014], [9.979, 3.156, 14.962], [2.976, 5.676, 14.621], [1.072, 6.938, 14.408], [8.614, 5.132, 19.198], [1.022, 0.377, 14.879], [10.069, 1.266, 16.238], [0.033, 8.643, 17.761], [7.105, 6.913, 16.255], [2.09, 0.369, 12.783], [4.748, 1.628, 18.595], [4.094, 5.695, 16.838], [1.037, 0.092, 18.172], [2.353, 4.035, 16.234], [0.977, 8.72, 15.591], [0.208, 10.315, 11.502]]}, "structure_after_r2SCAN": {"cell_angstrom": [10.5, 10.5, 29.0], "elements": "O Si O O Si Si O O O O O Si O Si O Si O O Si O O O O Si Si O Si O Si O Si O O O Si Si O O Si O O O Si O Si O Si Si Si O O O Si Si O O O Si O O O O O O O Si O O O O O O O O O Hf Hf O O O O O O O O Hf O O O O O O O Hf O O O O O O Hf Hf O O O O Hf O Hf Hf O O O Hf Hf O O O O Hf O O O Hf O Hf O O O Hf Hf Hf O Hf O Hf O Hf Hf Hf Hf O O Hf O O O O O Ho O Ho O Lu O Ho Lu O Lu O O Lu O Ho", "tags": "10000011001001100010110110111100101010111001000100110000111000100000101021221112222212211222121221111221111112211112122111212222222222111122111111111111111111111111", "positions_angstrom": [[8.418, 9.425, 9.558], [5.124, 1.172, 6.137], [5.323, 3.706, 8.475], [8.865, 1.651, 5.84], [7.66, 2.62, 6.359], [10.136, 1.412, 6.81], [7.527, 1.127, 12.327], [0.655, 5.696, 15.303], [8.237, 4.099, 6.107], [4.528, 6.225, 8.481], [0.041, 8.266, 12.409], [8.641, 9.618, 7.967], [7.549, 8.554, 5.116], [4.62, 6.405, 14.635], [5.85, 7.305, 14.206], [0.167, 6.698, 8.501], [8.772, 8.165, 7.265], [3.753, 8.69, 8.942], [2.782, 9.944, 9.333], [9.89, 0.076, 7.689], [9.723, 4.011, 10.11], [4.884, 0.95, 12.489], [0.75, 8.021, 7.705], [9.636, 7.294, 11.477], [3.38, 1.112, 11.854], [2.434, 0.303, 8.001], [7.241, 8.685, 10.419], [8.106, 7.853, 11.505], [2.311, 3.624, 10.775], [3.306, 4.47, 9.871], [5.025, 7.752, 8.526], [9.002, 6.321, 5.297], [6.128, 1.792, 10.213], [10.246, 2.674, 7.839], [8.336, 1.06, 13.702], [6.013, 2.256, 8.672], [3.183, 2.723, 11.792], [3.163, 4.462, 7.078], [10.316, 2.612, 9.472], [1.319, 4.61, 11.61], [6.283, 9.762, 11.106], [3.552, 1.296, 5.757], [1.809, 5.321, 6.776], [1.478, 9.468, 10.092], [9.44, 5.14, 6.325], [1.423, 5.681, 8.329], [2.34, 0.419, 6.391], [10.183, 4.405, 11.612], [8.935, 7.883, 5.657], [7.305, 10.165, 7.243], [3.545, 0.462, 10.377], [9.731, 3.378, 12.72], [4.047, 4.688, 8.47], [1.264, 8.144, 6.156], [5.156, 1.198, 7.775], [0.493, 4.634, 6.055], [6.286, 7.761, 9.54], [6.178, 0.818, 11.507], [9.714, 1.337, 10.186], [9.471, 5.82, 7.803], [0.996, 1.225, 5.985], [10.416, 8.448, 5.252], [9.604, 5.834, 12.159], [2.024, 6.709, 5.909], [6.22, 2.295, 5.647], [6.49, 9.203, 6.194], [7.465, 2.416, 7.963], [5.609, 8.139, 7.05], [10.216, 7.114, 9.984], [2.268, 9.375, 5.869], [1.414, 2.623, 9.877], [5.518, 10.246, 5.46], [4.248, 5.811, 23.266], [6.328, 7.593, 17.655], [6.732, 11.06, 21.499], [8.207, 4.06, 22.886], [7.476, 7.424, 19.35], [1.142, 9.32, 19.604], [0.805, 7.294, 17.673], [1.482, 4.057, 21.5], [4.25, 9.309, 23.263], [6.729, 4.061, 21.503], [9.455, 4.069, 21.298], [4.25, 2.31, 23.263], [9.066, 7.782, 16.324], [5.617, 5.811, 21.793], [4.208, 11.062, 21.306], [5.57, 2.253, 16.023], [9.893, 0.763, 13.406], [1.482, 7.557, 21.502], [1.808, 2.305, 23.313], [9.502, 2.312, 23.252], [6.257, 11.226, 18.211], [0.369, 5.807, 21.785], [7.881, 2.993, 17.235], [7.062, 9.311, 23.314], [1.807, 5.805, 23.315], [8.429, 2.24, 19.47], [5.832, 9.805, 16.212], [3.614, 10.834, 18.13], [9.868, 2.206, 17.814], [0.372, 9.306, 21.783], [4.204, 7.562, 21.308], [0.687, 5.779, 19.748], [3.162, 4.157, 17.399], [7.858, 10.334, 14.713], [6.681, 3.949, 15.652], [6.04, 5.845, 19.69], [5.056, 9.44, 18.014], [0.372, 2.306, 21.782], [7.063, 2.309, 23.313], [0.557, 2.322, 19.63], [1.672, 2.972, 14.73], [7.797, 10.803, 19.47], [1.804, 4.126, 19.063], [1.808, 9.308, 23.314], [2.982, 2.513, 19.438], [6.731, 7.56, 21.504], [1.485, 11.058, 21.497], [9.791, 5.998, 16.986], [3.127, 5.709, 19.356], [5.923, 4.499, 17.501], [9.501, 5.812, 23.259], [7.272, 3.93, 19.09], [9.502, 9.309, 23.254], [8.208, 7.558, 22.887], [4.202, 4.065, 21.308], [9.455, 7.561, 21.298], [7.06, 5.81, 23.316], [2.953, 4.056, 22.892], [8.208, 11.058, 22.884], [5.62, 2.309, 21.792], [9.458, 11.061, 21.298], [2.955, 11.056, 22.89], [8.709, 8.993, 19.16], [4.635, 6.052, 18.073], [3.696, 7.992, 18.451], [1.924, 7.397, 19.331], [2.954, 7.556, 22.892], [5.62, 9.31, 21.791], [2.014, 0.749, 19.302], [5.06, 4.794, 14.682], [5.799, 2.748, 19.66], [7.113, 0.993, 16.304], [8.382, 5.105, 15.673], [6.167, 9.233, 19.732], [7.815, 2.379, 14.606], [8.705, 10.892, 17.573], [0.235, 4.096, 17.593], [10.019, 3.709, 14.725], [3.127, 6.494, 13.958], [1.181, 7.57, 14.19], [8.464, 5.802, 18.598], [1.107, 0.884, 14.692], [10.033, 1.881, 15.844], [-0.109, 9.284, 17.346], [7.13, 8.298, 15.497], [2.119, 0.487, 12.689], [4.556, 2.4, 18.001], [4.17, 6.58, 16.21], [0.912, 0.76, 17.666], [2.661, 4.624, 15.36], [1.023, 9.312, 15.384], [0.21, 10.444, 11.401]]}, "notes_on_the_results": {"known_limit": "Where our DFT code holds a lanthanide's 4f shell in the core, it uses pslibrary's PAW files with an added f projector. That projector was set by agreement with VASP, so a repeat in VASP isn't wholly independent. "}, "run_times": ["melt and quench of 2 cells with the learned potential PET-MAD, 64 runs (164 atoms): 3,390 to 8,119 s each on 4 vCPUs (AMD EPYC).", "r²SCAN relaxation in our DFT code, 128 runs (164 atoms): 139 to 1,400 s each on 16 vCPUs (AMD EPYC, Intel Xeon).", "HSE06 single point in our DFT code, 4 runs (164 atoms): 642 to 1,086 s each on 16 vCPUs (AMD EPYC, Intel Xeon)."]}